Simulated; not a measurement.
{"formula": "La2AgSi3", "space_group": "Imm2", "property": "plasma frequency and Fermi velocity", "method": {"name": "r²SCAN", "program": "The DFT code and BoltzTraP2 26.3.1", "known_error": "In our tests on 28 metals, its plasma frequencies missed the measured ones by 13% in the median and were mostly too high, most of all in the magnets Fe and FeSn, at 1.7 and 2.6 times the measured."}, "notes": ["BoltzTraP2 interpolated the bands from 674 irreducible k-points. The sums over the Fermi surface are at 300 K, without spin–orbit coupling. The plasma frequency is Drude's, unscreened. All electrons are taken to have one mean free path λ, which isn't calculated. Correlations that make electrons heavier are left out."], "structure": {"cell": {"a": 4.197, "b": 4.427, "c": 14.549}, "sites": [["La", "2a", 0, 0, 0], ["La", "2b", 0, 0.5, 0.2622], ["Ag", "2a", 0, 0, 0.5916], ["Si", "2a", 0, 0, 0.4202], ["Si", "2b", 0, 0.5, 0.6751], ["Si", "2b", 0, 0.5, 0.8371]], "relaxed_in": "r²SCAN", "starting_structure": "a guess, made by putting other elements into another crystal's structure, and relaxing or resizing it with learned potentials"}, "values": {"plasma_frequency_eV": 3.22, "rms_fermi_velocity_1e5_m_per_s": 4.18, "resistivity_times_mean_free_path_1e-16_ohm_m2": 22.2, "lowest_plasma_frequency_eV": 2.55, "highest_plasma_frequency_eV": 3.82, "resistivity_times_mean_free_path_along_best_axis_1e-16_ohm_m2": 16.4, "resistivity_times_mean_free_path_along_worst_axis_1e-16_ohm_m2": 36.9}, "ground_state": {"method": "r²SCAN", "program": "dft", "energy_above_hull_meV_per_atom": 23, "magnetic_order": "none"}, "notes_on_the_results": {"notes": ["The plasma frequency is 3.82 eV along a, 3.16 along b and 2.55 along c, with a root mean square of 3.22. On their own k-mesh, these sums have 0.51 states per eV and atom at the Fermi level.", "The resistivity times λ is 16.4 × 10⁻¹⁶ Ω m² along a, 21.2 along b and 36.9 along c, with a harmonic mean of 22.2.", "The remaining notes are on the crystal's structure and ground state.", "The crystal lies 23 meV per atom above another structure of this formula, one from OQMD in space group Fmmm."]}, "run_times": {"this_property": ["r²SCAN single point with band energies (6 atoms, 336 k-points, bands at 110 k-points): 22 s on 4 vCPUs (AMD EPYC).", "r²SCAN single point with band energies, 4 runs (6 atoms, 336 k-points): from 8 s (bands at 278 k-points) to 17 s (bands at 320 k-points) on 16 vCPUs (AMD EPYC), summing to 52 s.", "BoltzTraP2, band interpolation and Boltzmann transport, 3 runs (6 atoms, 3 bands): from 3 s (110 irreducible k-points) to 6 s (674 irreducible k-points) on 4 vCPUs (AMD EPYC), summing to 13 s.", "Together these used 16 vCPU-minutes."]}}